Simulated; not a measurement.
{"formula": "CoIr5Ga4", "space_group": "P4/mmm", "property": "magnetic ground state among collinear orders", "method": {"name": "r²SCAN", "program": "dft", "known_error": "On metals of V to Ni other than oxides and halides in our tests, it told rightly whether a magnet has a net moment or is an antiferromagnet in 82 of 96, made strong magnets' net moments 14% too large on average, and gave moments to 13 of 22 that have no magnetic order. Its competing phases and elements may have used any of our builds. Put on one zero, their energies agreed within 0.13 meV per atom in nine of ten, but about one magnetic run in fifty ended in another state."}, "notes": ["The moments are spins alone, and a site's is that within a sphere whose radius is about 0.4 of its atom's shortest bond.", "A label such as Ir2 counts that element's sites, in the structure's order.", "The values with spin–orbit coupling rest on a further run, with no atom moved and the spins started along c. All the others leave it out.", "Moments that are too large can reverse the polarisation's sign, as they do in iron.", "r²SCAN puts the magnetic metals Cr, Fe and Co too low in energy beside many of their compounds, so one that has been made can seem unstable, most of all where that element is among its competing phases.", "In our tests r²SCAN made most magnetic metals' net moments too large, a few by over half. A weak moment can be several times too large, and even a large one may not be real."], "caution": "Some of these results are doubtful; see the notes after them.", "structure": {"cell": {"a": 3.018, "c": 15.014}, "sites": [["Co", "1a", 0, 0, 0], ["Ir", "1d", 0.5, 0.5, 0.5], ["Ir", "2h", 0.5, 0.5, 0.0996], ["Ir", "2h", 0.5, 0.5, 0.2997], ["Ga", "2g", 0, 0, 0.1943], ["Ga", "2g", 0, 0, 0.3984]], "relaxed_in": "r²SCAN", "starting_structure": "a calculated one from the Alexandria database"}, "values": {"magnetic_order": "ferromagnetic", "kind_of_order_is_decided_in_this_method": false, "net_moment_μB_per_formula_unit": 2.73, "magnetisation_T": 0.23, "site_moments_μB": {"Co": 2.15, "Ir2": 0.31}, "spin_polarisation_at_fermi_level_percent": -33, "with_spin_orbit": {"sizes_of_spin_moments_μB": {"Co": 2.15, "Ir": {"from": 0.01, "to": 0.31}}, "net_spin_moment_μB_per_formula_unit": 2.72}, "without_it_on_the_same_k_points": {"sizes_of_spin_moments_μB": {"Co": 2.16, "Ir": {"from": 0.0, "to": 0.31}}, "net_spin_moment_μB_per_formula_unit": 2.72}, "list_of_orders": [{"order": "spins opposed in all of the Co–Co pairs at 3.02 Å and none at 15.01 Å", "energy_meV_per_magnetic_atom": -46}, {"order": "spins opposed in all of the Co–Co pairs at 3.02 Å and half at 15.01 Å", "energy_meV_per_magnetic_atom": -7.8}, {"order": "spins opposed in none of the Co–Co pairs at 3.02 Å and all at 15.01 Å", "energy_meV_per_magnetic_atom": -6.9}, {"order": "spins opposed in all of the Co–Co pairs at 3.02 Å and all at 15.01 Å", "energy_meV_per_magnetic_atom": -6.3}, {"order": "parallel spins", "energy_meV_per_magnetic_atom": 0}]}, "ground_state": {"method": "r²SCAN", "program": "dft", "energy_above_hull_meV_per_atom": 26}, "notes_on_the_results": {"notes": ["By their coarse meshes of k-points, the list's energies can be several meV off.", "The polarisation is averaged over about 0.1 eV, and is negative since it favours the minority spin.", "The magnetic order is undecided, since the states that were compared may fill their orbitals differently. The values are for the one that ends lowest.", "This is the lowest state found from ten collinear starts. The list's distances and energies, per Co, are from rougher runs with fewer k-points, on the structure relaxed from parallel spins. With the two compared states relaxed and with the full k-points, the best other state lies 4.3 meV per Co higher. The list leaves out further states, from +43 up.", "The rougher runs and the final ones disagree by far more than their k-points explain, so they probably reached different fillings of the orbitals. So the differences from parallel spins in the list aren't couplings of the spins, and the order is in doubt."]}}